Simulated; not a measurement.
{"formula": "C12H24CoN18O10", "space_group": "P-1", "property": "refractive index and optical absorption", "method": {"name": "r²SCAN+rVV10 by independent particles, moved to HSE06's gap, without excitons, local fields, phonons or spin–orbit coupling", "program": "dft", "known_error": "We have no test on magnets, and in our tests on 54 other crystals with direct gaps over 1.2 eV, it missed the refractive index measured below the gap by 3% on average."}, "notes": ["The onsets share the error of HSE06's gap. In our tests on 44 magnetic insulators of 3d metals, HSE06 missed the measured gap, mostly an edge of absorption, by 0.7 eV on average, and was usually too wide.", "Coordinates of k are in the reciprocal axes of the conventional cell.", "The remaining notes are on the crystal's structure and ground state.", "Without a U, the gap in r²SCAN+rVV10 of a compound with moments on an open d shell can be several times too narrow.", "r²SCAN+rVV10 can choose the wrong magnetic order, or give one to a crystal that really has none."], "caution": "Some of these results are doubtful; see the notes after them.", "values": {"refractive_index_at_long_wavelengths": 1.69, "electronic_permittivity": 2.86, "refractive_index_at_589_nm": 1.72, "refractive_index_at_589_nm_by_polarisation": {"at 17° from b": 1.44, "at 50° from a": 1.74, "at 35° from c": 1.95}, "birefringence_at_long_wavelengths": 0.466, "birefringence_at_589_nm": 0.507, "abbe_number": 28, "onset_of_direct_absorption_at_1_per_μm_eV": 3.82, "onset_above_band_gap_eV": 0.15, "onset_of_direct_absorption_at_10_per_μm_eV": 5.37, "direct_absorption_at_589_nm_per_μm": 0, "efficiency_of_an_ideal_solar_cell_0.5_μm_thick_by_direct_absorption_percent": 0.3}, "structure": {"cell": {"a": 6.59, "b": 6.572, "c": 15.472, "alpha": 90.91, "beta": 94.13, "gamma": 111.18}, "sites": [["Co", "1a", 0, 0, 0], ["C", "2i", 0.0069, 0.2365, 0.4777], ["C", "2i", 0.0381, 0.9065, 0.6674], ["C", "2i", 0.1226, 0.0381, 0.8059], ["C", "2i", 0.2617, 0.8033, 0.4319], ["C", "2i", 0.3055, 0.299, 0.3906], ["C", "2i", 0.3883, 0.59, 0.6826], ["O", "2i", 0.1247, 0.5018, 0.1868], ["O", "2i", 0.1973, 0.322, 0.0447], ["O", "2i", 0.2643, 0.9149, 0.0285], ["O", "2i", 0.3691, 0.6312, 0.9289], ["O", "2i", 0.3711, 0.9392, 0.2056], ["N", "2i", 0.0564, 0.7281, 0.4467], ["N", "2i", 0.0876, 0.0603, 0.8773], ["N", "2i", 0.1232, 0.8786, 0.5911], ["N", "2i", 0.1766, 0.1781, 0.3243], ["N", "2i", 0.1857, 0.0199, 0.7294], ["N", "2i", 0.223, 0.3219, 0.4677], ["N", "2i", 0.2879, 0.5748, 0.7428], ["N", "2i", 0.4395, 0.8616, 0.411], ["N", "2i", 0.4809, 0.5946, 0.6106], ["H", "2i", -0.0156, 0.4763, 0.2095], ["H", "2i", 0.1578, 0.3898, 0.0958], ["H", "2i", 0.207, 0.6586, 0.1965], ["H", "2i", 0.2321, 0.428, 0.9986], ["H", "2i", 0.2906, 0.9628, 0.5875], ["H", "2i", 0.3296, 0.6086, 0.8666], ["H", "2i", 0.3089, 0.0311, 0.2359], ["H", "2i", 0.3238, 0.4174, 0.5197], ["H", "2i", 0.3125, 0.8217, -0.0088], ["H", "2i", 0.3222, 0.919, 0.0886], ["H", "2i", 0.5089, 0.9585, 0.2387], ["H", "2i", 0.4726, 0.3366, 0.0647]], "relaxed_in": "r²SCAN+rVV10", "starting_structure": "a measured one from the Crystallography Open Database"}, "ground_state": {"method": "r²SCAN+rVV10", "program": "dft", "energy_above_hull_meV_per_atom": 145, "magnetic_order": "ferromagnetic", "kind_of_order_is_decided_in_this_method": false}, "notes_on_the_results": {"notes": ["Every transition is moved up by 1.86 eV, which makes the least direct gap 3.70 eV, as in HSE06. The band gap in HSE06 is 3.67 eV, and without phonons nothing is absorbed between the two.", "The transition across r²SCAN+rVV10's least direct gap, at a point near k = (−0.01, 0.12, 0.25), is forbidden or nearly so: its Kane energy 2|p|²/m is under 0.01 eV. The first transition at that point whose mean Kane energy is 1 eV or more lies 2.23 eV higher.", "Some polarisation reaches 1 per μm at 3.80 eV, and at 5.76 eV all of them do, a spread of 1.95 eV. The first polarisation lies at 9° from c and the last at 22° from b, 79° apart. In between, the strongest absorption falls back to 0.05 per μm, at 4.48 eV.", "Up to 11 eV, the mean ε₂, smoothed by 0.1 eV, has peaks of 0.49 at 4.0 eV, 5.0 at 6.3 eV and 2.6 at 9.1 eV.", "The shift exceeds the gap that it corrects, so the strength of the absorption near the edge is uncertain. Where that absorption is strong, the index is uncertain too, even at long wavelengths. In a magnet one shift for all transitions is crude, and those within an ion's own shell, which colour many such crystals, are missing.", "The remaining notes are on the crystal's structure and ground state.", "Its volume ends 7% smaller than in the measured structure from which it began. The calculation leaves out thermal and zero-point expansion.", "The magnetic order is undecided, since the lowest states are too close to rank with confidence."]}, "run_times": {"this_property": ["HSE06 single point with band energies (65 atoms, 12 k-points, bands at 8 k-points, spin-polarised): 59 s on 32 vCPUs (AMD EPYC).", "r²SCAN+rVV10 single point with independent-particle optics (65 atoms, 72 k-points, 279 bands, k·p interpolation between the k-points, spin-polarised): 6.4 min on 16 vCPUs (Intel Xeon).", "r²SCAN+rVV10 single point with independent-particle optics (65 atoms, 72 k-points, 1 k-point for the optics, 89 empty bands, spin-polarised): 6.1 min on 16 vCPUs (Intel Xeon).", "Together these used 3.8 vCPU-hours."]}}